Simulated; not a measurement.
{"formula": "ScNiRh4In2", "space_group": "P4/mmm", "property": "magnetic ground state among collinear orders", "method": {"name": "r²SCAN", "program": "dft", "known_error": "On metals of V to Ni other than oxides and halides in our tests, it told rightly whether a magnet has a net moment or is an antiferromagnet in 82 of 96, made strong magnets' net moments 14% too large on average, and gave moments to 13 of 22 that have no magnetic order. Its competing phases and elements may have used any of our builds. Put on one zero, their energies agreed within 0.13 meV per atom in nine of ten, but about one magnetic run in fifty ended in another state."}, "notes": ["The moments are spins alone, and a site's is that within a sphere whose radius is about 0.4 of its atom's shortest bond.", "Plain r²SCAN's moments in the antiferromagnetic metals that we tested were about right where the measured ones are large, but 1 to 2 μB too high where those are about 2 μB or less. Plain r²SCAN also gives moments, small or large, to many metals that have no magnetic order."], "caution": "Some of these results are doubtful; see the notes after them.", "values": {"magnetic_order": "antiferromagnetic", "kind_of_order_is_decided_in_this_method": true, "net_moment_μB_per_formula_unit": 0.0, "site_moments_μB": {"Ni": [1.13, -1.13], "Rh": [0.26, -0.26]}, "list_of_orders": [{"order": "the ground state's order (spins opposed in none of the Ni–Ni pairs at 4.43 Å and 1/3 at 6.27 Å)", "energy_meV_per_magnetic_atom": -31}, {"order": "spins opposed in half of the Ni–Ni pairs at 4.43 Å and 2/3 at 6.27 Å", "energy_meV_per_magnetic_atom": -8.4}, {"order": "parallel spins", "energy_meV_per_magnetic_atom": 0}, {"order": "spins opposed in all of the Ni–Ni pairs at 4.43 Å and 1/3 at 6.27 Å", "energy_meV_per_magnetic_atom": 14.5}]}, "structure": {"cell": {"a": 4.423, "c": 6.299}, "sites": [["Sc", "1a", 0, 0, 0], ["Ni", "1d", 0.5, 0.5, 0.5], ["Rh", "4i", 0, 0.5, 0.2617], ["In", "1b", 0, 0, 0.5], ["In", "1c", 0.5, 0.5, 0]], "relaxed_in": "r²SCAN", "starting_structure": "a calculated one from the Open Quantum Materials Database"}, "ground_state": {"method": "r²SCAN", "program": "dft", "energy_above_hull_meV_per_atom": 37}, "notes_on_the_results": {"notes": ["By their coarse meshes of k-points, the list's energies can be several meV off.", "Spins are parallel out to 6.26 Å, and opposed in all of the Ni–Ni pairs at 6.30 Å and in all at 7.70 Å. The spins form alternating (001) layers, 6.3 Å apart.", "This is the lowest state found from seven collinear starts. The list's distances and energies, per Ni, are from rougher runs with fewer k-points, on the structure relaxed from parallel spins. With the two compared states relaxed and with the full k-points, this state lies 31 meV per Ni below parallel spins. The list leaves out further states, from +30 up."]}}